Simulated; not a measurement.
{"formula": "LiNb13O33", "space_group": "C2/m", "property": "surface energy and band edges", "of": {"face": "(0 0 1)", "termination": "half a plane of LiO2, with Nb at 0.45 Å beneath it as cut"}, "method": {"name": "r²SCAN on a slab, with HSE06 for the band edges that are marked so", "program": "dft", "known_error": "In our tests on ten faces, ionisation energies were on average 0.4 eV off in HSE06 and 0.8 in r²SCAN, and up to 1.1 and 1.7 too low (MgO), and seven faces' affinities 0.3 and 0.4 eV off on average, and up to 0.9 and 1.2; the surface energy is untested."}, "notes": ["The band edges are the crystal's own, and leave out the face's states in the gap.", "The cut leaves half of one plane on each side, and a face that ends in a whole plane can have very different values.", "The cut breaks 14.0 Nb–O (1.97 to 2.39 Å) and 4.7 Li–O (2.50 Å) bonds per nm², for the two new faces together.", "The slab is bare and stoichiometric. A learned potential (PET-OMat) chose its cut and starting positions, from which r²SCAN relaxed it, with its middle held. A reconstruction may have been missed.", "The remaining notes are on the crystal's structure and ground state.", "The gap in r²SCAN is typically 20 to 30% too narrow, by our tests."], "caution": "Some of these results are doubtful; see the notes after them.", "structure": {"cell": {"a": 22.475, "b": 3.811, "c": 15.458, "beta": 91.85}, "sites": [["Li", "2a", 0, 0, 0], ["Nb", "2d", 0, 0.5, 0.5], ["Nb", "4i", 0.2081, 0, 0.1255], ["Nb", "4i", 0.2754, 0, 0.363], ["Nb", "4i", 0.3448, 0, 0.5957], ["Nb", "4i", 0.3644, 0, 0.0314], ["Nb", "4i", 0.4137, 0, 0.8248], ["Nb", "4i", 0.4295, 0, 0.2714], ["O", "2c", 0, 0, 0.5], ["O", "4i", 0.0709, 0, 0.7467], ["O", "4i", 0.1093, 0, 0.1622], ["O", "4i", 0.152, 0, 0.9969], ["O", "4i", 0.1795, 0, 0.3998], ["O", "4i", 0.2326, 0, 0.2355], ["O", "4i", 0.2493, 0, 0.6375], ["O", "4i", 0.2779, 0, 0.0692], ["O", "4i", 0.3048, 0, 0.4738], ["O", "4i", 0.3188, 0, 0.8892], ["O", "4i", 0.3465, 0, 0.3055], ["O", "4i", 0.3717, 0, 0.7136], ["O", "4i", 0.4006, 0, 0.1341], ["O", "4i", 0.4179, 0, 0.5486], ["O", "4i", 0.4335, 0, 0.9564], ["O", "4i", 0.4652, 0, 0.3801], ["O", "4i", 0.4885, 0, 0.7907]], "relaxed_in": "r²SCAN", "starting_structure": "a calculated one from the Materials Project", "slab": {"atoms": 188, "thickness_A": 30.9, "surface_cell": {"a": 7.62, "b": 11.4, "gamma": 99.6}}}, "values": {"surface_energy_J_per_m2": 0.93, "ionisation_energy_eV": 4.99, "electron_affinity_eV": 2.74, "ionisation_energy_hse06_eV": 5.64, "electron_affinity_hse06_eV": 2.46, "gap_at_face_eV": 1.77, "empty_surface_states_below_conduction_bottom_eV": 0.48, "tensile_surface_stress_averaged_over_directions_N_per_m": 1.7, "outer_atoms_move_out_from_slab_middle_A": {"O": 0.2, "Li": -0.1}}, "ground_state": {"method": "r²SCAN", "program": "dft", "energy_above_hull_meV_per_atom": 22, "magnetic_order": "none"}, "notes_on_the_results": {"notes": ["Relaxing forms new Li–O bonds of 1.79 Å in place of severed ones.", "Relaxed in a learned potential, the crystal itself gains a little by distorting, which may have lowered this surface energy by up to 0.07 J/m².", "The surface stress isn't converged with thickness: a thinner slab gives 1.4 N/m."]}, "run_times": {"this_property": ["The learned potential PET-OMat, first guess at the structure, which DFT may not use (47 atoms): 11 s on 4 vCPUs (Intel Xeon).", "The learned potential PET-OMat, screening and relaxations of candidate slabs, 5 runs: from 3.6 min (at most 128 atoms, 1 face) to 24 min (at most 200 atoms, 6 faces) on 16 vCPUs (AMD EPYC), summing to 56 min.", "r²SCAN single point, 19 runs: from 8 s (47 atoms, 24 k-points) to 18 min (141 atoms, 45 k-points, cell with vacuum) on 16 vCPUs, summing to 64 min.", "r²SCAN single point (47 atoms, 4 k-points, cell with vacuum): 46 s on 4 vCPUs (Intel Xeon).", "r²SCAN relaxation in a fixed cell, 4 runs (cell with vacuum): from 34 s (94 atoms, 6 k-points, 8 steps) to 2.1 min (94 atoms, 10 k-points, 10 steps) on 16 vCPUs, summing to 5.3 min.", "r²SCAN single point with band energies, 3 runs: from 20 s (47 atoms, 20 k-points, bands at 1 k-point) to 2.0 min (188 atoms, 6 k-points, bands at 17 k-points, cell with vacuum) on 16 vCPUs, summing to 3.3 min.", "HSE06 single point with band energies (47 atoms, 20 k-points, bands at 3 k-points): 89 s on 32 vCPUs (Intel Xeon).", "HSE06 single point, 2 runs (4 k-points, cell with vacuum): 50 s (47 atoms) and 3.8 min (94 atoms) on 16 vCPUs (Intel Xeon).", "Together these used 36 vCPU-hours.", "These runs were for 5 cuts of its faces together."]}}